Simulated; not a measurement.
{"material": "amorphous SiO₂/largely crystalline HfO₂ with an oxide layer of 50% Po and 50% Zr", "family": "dipole layers between amorphous silica and largely crystalline hafnia", "design": {"dopant": "Zr", "codopant": "Po", "share": 50}, "added_cations_1e14_per_cm2": {"Po": 3.63, "Zr": 3.63}, "method": "Learned potentials made this structure. NEP89 quenched the two films, and PET-MAD relaxed them, and then, with every mass set to 25 u, melted the middle of the stack at 5000 K, held it at 3200 K for 4.5 ps, cooled it to 1400 K in 9 ps and then to 100 K, and relaxed it. r²SCAN at 500 eV (PAW, Γ point, dipole correction) then relaxed it for up to 12 steps, towards 0.12 eV/Å. Atoms tagged 0 stayed where the potentials put them, and those tagged 2 moved as one body. The undoped stacks' and crystalline oxides' values were calculated beforehand in the DFT code, with the same PAW files. A threshold shift is the vacuum step of a blank, which is the same stack with a layer of HfO₂, less this stack's.", "check_against_measurements": "This method missed its check: for six elements, differences between mean shifts were 0.32 V off, where 0.25 was allowed and predicting no change gives 0.44. That supports a large change's direction, and not its size. The other quantities are unchecked. No measured shift was compared for Po. No measured shift was compared for Zr.", "limits": "There is no silicon channel, gate metal or fixed charge, and the layer was put at the interface by hand. The potentials have no explicit long-range electrostatics. PET-MAD's energies favour large dipoles more than r²SCAN's do, so it probably exaggerates differences between layers. The slab's free faces can set its gap. The melt's height is fixed by an assumed volume for each oxide, which the added thickness mostly repeats.", "note": "This is one small glass. Its step scatters from glass to glass by 0.6 to 1.2 V, depending on the layer, so only the mean of many is a prediction. A state's shares are as the DFT code divides it among the atoms, and another division would give other shares.", "zero_of_the_shifts": "The blank only adds HfO₂ to HfO₂, which should shift nothing, yet its vacuum step lies 0.26 ± 0.05 V from that of the stack with no layer, for an unknown cause. So the zero of these shifts is unsure by about that much, and those from the blank were mostly more negative than the measured ones.", "threshold_shift_of_all_cells_V": {"mean": -0.656, "standard_error": 0.065, "cells": 125, "mean_from_the_stack_with_no_layer": -0.385}, "r2SCAN": {"vacuum_step_hafnia_less_silica_eV": -1.72, "slab_gap_eV": 3.566, "highest_filled_state_shares": {"O": 0.94, "Si": 0.0, "Hf": 0.03, "Zr": 0.01, "Po": 0.01}, "lowest_empty_state_shares": {"O": 0.46, "Si": 0.02, "Hf": 0.03, "Zr": 0.05, "Po": 0.44}, "threshold_shift_V": -0.109, "largest_force_left_eV_per_angstrom": 0.119, "dopants": {"Po": {"effective_coordination_number": 3.76, "oxygen_bond_angstrom": 2.079, "share_of_its_oxygens_on_Si": 0.47, "share_of_its_oxygens_on_Hf": 0.53}, "Zr": {"effective_coordination_number": 4.97, "oxygen_bond_angstrom": 2.073, "share_of_its_oxygens_on_Si": 0.4, "share_of_its_oxygens_on_Hf": 0.65}}, "Si_O_Si_bridges": 38, "oxygens_on_one_Si": 21, "O_O_bonds": 0}, "structure_from_the_learned_potentials": {"cell_angstrom": [10.5, 10.5, 29.0], "elements": "O O Si O O Si O O O O Si Si O Si O O Si Si Si O Si O O O Si Si O O O O Si Si O O O O Si O O O O O Si O Si Si O Si O O O O Si O O O O O O O O Si O Si Si Si O O Si O O O O O Hf O O O O O O Hf Hf Hf Hf O Hf Hf O O O O O O O Hf O Hf O O O O O O Hf O Hf Hf O O Hf O Hf O O O O O Hf Hf Hf O O Hf O O O Hf O O O Hf Hf O O Hf O O O O Hf Hf O O Zr O Po O O O O Zr O Po O O Zr O Zr O Po O O O Po O O O", "tags": "100111001101111001110010100101000110100000010100001100010110011111110101211221212111122111112222212112211222112221221111111122221112212212112222111111111111111111111111", "positions_angstrom": [[8.297, 4.106, 14.296], [4.109, 6.675, 7.182], [1.584, 4.051, 7.706], [6.477, 9.855, 11.845], [1.211, 6.74, 15.871], [0.445, 1.19, 13.556], [2.352, 7.379, 5.429], [8.678, 5.124, 7.323], [2.708, 1.061, 9.94], [8.792, 3.4, 9.39], [1.629, 8.667, 6.15], [1.005, 5.188, 15.299], [9.161, 9.179, 12.409], [2.056, 8.415, 9.371], [5.362, 0.611, 9.828], [1.655, 8.47, 7.776], [7.398, 9.168, 8.239], [1.556, 8.154, 15.098], [6.771, 0.334, 10.595], [6.564, 1.601, 14.971], [3.836, 0.393, 6.007], [2.869, 3.189, 7.238], [2.66, 7.874, 13.937], [0.127, 3.354, 7.541], [9.625, 3.957, 13.435], [7.943, 5.652, 5.959], [7.91, 9.407, 5.139], [3.49, 9.226, 9.379], [6.96, 10.434, 7.318], [0.605, 8.916, 10.033], [5.672, 6.67, 7.602], [6.789, 10.482, 5.698], [5.194, 10.15, 5.457], [2.482, 7.268, 10.504], [3.256, 10.077, 12.07], [5.534, 3.272, 6.364], [9.243, 9.283, 14.213], [0.074, 8.82, 5.662], [6.182, 8.06, 8.298], [6.534, 6.389, 6.271], [7.602, 4.289, 5.086], [2.514, 9.981, 5.755], [3.943, 3.288, 6.008], [0.2, 8.502, 14.261], [9.007, 8.393, 5.864], [5.467, 2.699, 15.384], [3.984, 0.674, 7.613], [2.973, 6.073, 6.176], [8.116, 2.613, 6.989], [3.692, 1.853, 5.254], [9.599, 0.422, 14.073], [1.712, 4.279, 9.329], [9.042, 3.619, 7.837], [3.614, 4.779, 5.354], [7.008, 1.477, 5.053], [5.83, 6.825, 10.94], [8.846, 6.849, 5.312], [4.333, 4.543, 10.287], [9.185, 3.741, 11.886], [8.65, 8.45, 7.463], [5.913, 5.393, 8.57], [3.914, 0.288, 9.172], [7.503, 1.742, 10.968], [8.047, 3.286, 10.806], [2.51, 0.955, 11.571], [5.758, 5.364, 10.221], [0.234, 4.446, 16.528], [6.84, 4.349, 10.871], [7.038, 2.917, 5.823], [7.719, 9.848, 9.658], [1.665, 5.462, 6.928], [3.05, 2.459, 12.021], [0.43, 6.02, 23.94], [7.924, 8.179, 14.156], [10.231, 2.746, 18.192], [8.071, 7.761, 21.932], [5.35, 0.766, 22.127], [0.962, 7.412, 18.794], [8.115, 2.509, 23.886], [6.47, 7.637, 18.133], [0.425, 2.52, 23.946], [7.459, 7.746, 16.288], [7.642, 7.675, 19.838], [2.805, 7.862, 19.71], [7.673, 4.415, 19.96], [0.423, 9.522, 23.947], [6.823, 4.26, 23.513], [10.11, 6.002, 18.106], [9.074, 0.746, 18.317], [8.621, 7.03, 11.109], [8.936, 6.258, 16.386], [3.375, 5.984, 20.204], [8.071, 4.258, 21.928], [8.115, 9.506, 23.892], [5.35, 4.265, 22.123], [1.573, 7.771, 23.518], [0.1, 0.768, 22.13], [2.681, 0.78, 19.903], [2.82, 7.777, 21.931], [0.732, 4.537, 18.985], [6.519, 2.756, 19.654], [8.07, 0.757, 21.934], [5.35, 7.768, 22.125], [3.793, 8.198, 18.085], [4.944, 2.485, 18.266], [0.098, 7.77, 22.131], [4.235, 2.516, 22.412], [6.821, 7.761, 23.516], [6.513, 6.036, 15.692], [3.632, 3.939, 18.162], [1.571, 0.77, 23.521], [8.12, 6.005, 23.886], [9.486, 2.515, 22.415], [3.953, 2.468, 20.263], [5.674, 2.514, 23.94], [2.866, 9.522, 23.891], [8.64, 4.44, 18.194], [1.008, 1.518, 17.182], [2.548, 4.129, 19.762], [7.911, 4.513, 16.157], [7.101, 8.031, 12.224], [1.366, 2.236, 19.644], [5.356, 7.801, 13.286], [7.7, 0.958, 19.77], [2.821, 4.268, 21.927], [2.871, 6.02, 23.882], [2.868, 2.523, 23.889], [9.488, 6.014, 22.414], [3.77, 0.697, 18.184], [1.974, 9.284, 16.168], [4.022, 9.519, 20.323], [9.484, 9.517, 22.418], [6.82, 0.76, 23.518], [9.289, 9.414, 20.255], [5.677, 6.014, 23.937], [4.238, 6.017, 22.409], [1.517, 9.645, 19.864], [0.1, 4.265, 22.129], [6.744, 9.588, 19.853], [8.914, 7.869, 18.174], [1.576, 4.268, 23.516], [4.234, 9.518, 22.416], [5.673, 9.513, 23.944], [2.821, 0.774, 21.934], [2.482, 0.77, 16.222], [0.925, 0.876, 12.02], [10.41, 7.766, 11.632], [8.862, 9.501, 15.896], [0.109, 2.74, 13.784], [9.114, 2.576, 20.17], [5.105, 3.824, 14.264], [3.746, 8.072, 12.21], [4.185, 1.995, 16.089], [10.418, 9.357, 18.525], [6.568, 5.986, 20.167], [6.103, 3.476, 16.733], [5.381, 9.382, 18.228], [6.298, 9.49, 16.398], [7.774, 0.751, 16.349], [6.467, 0.913, 18.014], [2.602, 4.364, 11.22], [2.493, 4.624, 14.99], [9.181, 6.079, 20.152], [1.777, 0.907, 14.422], [4.285, 5.683, 14.606], [3.717, 5.79, 12.637], [0.13, 5.224, 13.864], [8.759, 2.519, 16.6]]}, "structure_after_r2SCAN": {"cell_angstrom": [10.5, 10.5, 29.0], "elements": "O O Si O O Si O O O O Si Si O Si O O Si Si Si O Si O O O Si Si O O O O Si Si O O O O Si O O O O O Si O Si Si O Si O O O O Si O O O O O O O O Si O Si Si Si O O Si O O O O O Hf O O O O O O Hf Hf Hf Hf O Hf Hf O O O O O O O Hf O Hf O O O O O O Hf O Hf Hf O O Hf O Hf O O O O O Hf Hf Hf O O Hf O O O Hf O O O Hf Hf O O Hf O O O O Hf Hf O O Zr O Po O O O O Zr O Po O O Zr O Zr O Po O O O Po O O O", "tags": "100111001101111001110010100101000110100000010100001100010110011111110101211221212111122111112222212112211222112221221111111122221112212212112222111111111111111111111111", "positions_angstrom": [[8.111, 4.257, 14.066], [4.109, 6.675, 7.182], [1.584, 4.051, 7.706], [6.31, 9.885, 11.804], [0.948, 6.8, 15.769], [0.201, 1.262, 13.374], [2.352, 7.379, 5.429], [8.678, 5.124, 7.323], [2.622, 1.142, 9.876], [8.754, 3.368, 9.365], [1.629, 8.667, 6.15], [0.814, 5.251, 15.168], [8.992, 9.226, 12.238], [1.988, 8.467, 9.368], [5.296, 0.694, 9.817], [1.655, 8.47, 7.776], [7.398, 9.168, 8.239], [1.297, 8.225, 15.013], [6.69, 0.359, 10.577], [6.32, 1.704, 14.688], [3.836, 0.393, 6.007], [2.869, 3.189, 7.238], [2.474, 7.964, 13.935], [0.127, 3.354, 7.541], [9.498, 4.038, 13.319], [7.943, 5.652, 5.959], [7.91, 9.407, 5.139], [3.417, 9.29, 9.422], [6.96, 10.434, 7.318], [0.505, 8.952, 9.98], [5.672, 6.67, 7.602], [6.789, 10.482, 5.698], [5.194, 10.15, 5.457], [2.382, 7.312, 10.483], [2.973, 10.12, 12.009], [5.534, 3.272, 6.364], [9.036, 9.345, 14.026], [0.074, 8.82, 5.662], [6.182, 8.06, 8.298], [6.534, 6.389, 6.271], [7.602, 4.289, 5.086], [2.514, 9.981, 5.755], [3.943, 3.288, 6.008], [-0.018, 8.545, 14.104], [9.007, 8.393, 5.864], [5.2, 2.779, 15.098], [3.984, 0.674, 7.613], [2.973, 6.073, 6.176], [8.116, 2.613, 6.989], [3.692, 1.853, 5.254], [9.344, 0.492, 13.861], [1.684, 4.297, 9.321], [9.042, 3.619, 7.837], [3.614, 4.779, 5.354], [7.008, 1.477, 5.053], [5.739, 6.762, 10.902], [8.846, 6.849, 5.312], [4.295, 4.469, 10.322], [9.175, 3.777, 11.765], [8.65, 8.45, 7.463], [5.913, 5.393, 8.57], [3.852, 0.346, 9.172], [7.472, 1.73, 10.971], [8.001, 3.265, 10.763], [2.308, 1.021, 11.491], [5.7, 5.305, 10.199], [-0.032, 4.49, 16.326], [6.788, 4.306, 10.852], [7.038, 2.917, 5.823], [7.649, 9.843, 9.678], [1.665, 5.462, 6.928], [2.888, 2.477, 12.012], [0.092, 6.152, 23.655], [7.747, 8.215, 13.989], [9.971, 2.886, 17.938], [7.733, 7.894, 21.646], [5.012, 0.898, 21.841], [0.643, 7.554, 18.546], [7.777, 2.642, 23.601], [6.134, 7.756, 17.874], [0.087, 2.652, 23.66], [7.211, 7.846, 16.092], [7.316, 7.786, 19.569], [2.473, 8.003, 19.415], [7.361, 4.522, 19.676], [0.085, 9.655, 23.661], [6.485, 4.393, 23.228], [9.835, 6.136, 17.876], [8.78, 0.84, 18.035], [8.481, 7.051, 10.961], [8.684, 6.345, 16.137], [3.071, 6.128, 19.917], [7.733, 4.391, 21.643], [7.777, 9.638, 23.606], [5.012, 4.398, 21.838], [1.235, 7.904, 23.232], [-0.238, 0.9, 21.844], [2.372, 0.911, 19.624], [2.482, 7.909, 21.645], [0.455, 4.687, 18.751], [6.218, 2.868, 19.383], [7.732, 0.89, 21.648], [5.012, 7.901, 21.84], [3.486, 8.326, 17.8], [4.656, 2.6, 17.985], [-0.24, 7.903, 21.845], [3.897, 2.649, 22.127], [6.483, 7.894, 23.231], [6.246, 6.132, 15.489], [3.351, 4.058, 17.861], [1.233, 0.903, 23.235], [7.782, 6.138, 23.601], [9.148, 2.647, 22.13], [3.648, 2.597, 19.971], [5.336, 2.646, 23.655], [2.528, 9.654, 23.606], [8.368, 4.549, 17.933], [0.719, 1.602, 16.934], [2.278, 4.271, 19.474], [7.648, 4.603, 15.922], [6.908, 8.037, 12.09], [1.068, 2.382, 19.356], [5.174, 7.854, 13.182], [7.407, 1.059, 19.493], [2.483, 4.401, 21.642], [2.533, 6.153, 23.596], [2.53, 2.656, 23.604], [9.15, 6.147, 22.129], [3.48, 0.814, 17.904], [1.592, 9.381, 16.093], [3.691, 9.66, 20.03], [9.146, 9.65, 22.132], [6.482, 0.893, 23.232], [8.96, 9.576, 19.97], [5.339, 6.147, 23.652], [3.9, 6.15, 22.124], [1.179, 9.82, 19.522], [-0.238, 4.398, 21.844], [6.418, 9.707, 19.579], [8.594, 7.981, 17.919], [1.238, 4.4, 23.23], [3.896, 9.65, 22.131], [5.335, 9.646, 23.659], [2.483, 0.907, 21.649], [2.206, 0.847, 16.015], [0.684, 1.032, 11.824], [10.22, 7.807, 11.505], [8.642, 9.596, 15.702], [-0.085, 2.795, 13.764], [8.807, 2.691, 19.89], [4.876, 3.951, 14.018], [3.514, 8.138, 12.183], [3.917, 2.065, 15.783], [10.078, 9.508, 18.224], [6.256, 6.09, 19.859], [5.814, 3.569, 16.453], [5.079, 9.511, 17.958], [6.059, 9.595, 16.136], [7.506, 0.852, 16.082], [6.177, 1.025, 17.738], [2.534, 4.363, 11.187], [2.308, 4.709, 14.91], [8.862, 6.206, 19.884], [1.523, 0.858, 14.199], [4.088, 5.777, 14.512], [3.475, 5.925, 12.576], [0.005, 5.301, 13.702], [8.468, 2.625, 16.345]]}, "run_times": ["melt and quench of 2 cells with the learned potential PET-MAD, 64 runs (168 atoms): 2,238 to 5,325 s each on 4 vCPUs (AMD EPYC, Intel Xeon).", "r²SCAN relaxation, 127 runs (168 atoms): 553 to 5,381 s each on 16 vCPUs (AMD EPYC, Intel Xeon).", "HSE06 single point, 4 runs (168 atoms): 785 to 1,457 s each on 16 vCPUs (AMD EPYC, Intel Xeon)."]}